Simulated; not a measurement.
{"formula": "GdRhBr6", "space_group": "C2", "property": "magnetic ground state among collinear orders", "method": {"name": "r²SCAN+rVV10", "program": "dft", "known_error": "On compounds whose moments are Gd's in our tests, it told rightly whether a magnet has a net moment or is an antiferromagnet in 74 of 88, and gave a net moment to 14 of the 68 antiferromagnets. Its competing phases and elements may have used any of our builds. Put on one zero, their energies agreed within 0.13 meV per atom in nine of ten, but about one magnetic run in fifty ended in another state."}, "notes": ["The moments are spins alone, and a site's is that within a sphere whose radius is about 0.4 of its atom's shortest bond.", "The gap of a halide in r²SCAN+rVV10 is typically 25 to 35% too narrow, by our tests."], "caution": "Some of these results are doubtful; see the notes after them.", "values": {"magnetic_order": "ferromagnetic", "kind_of_order_is_decided_in_this_method": false, "net_moment_μB_per_formula_unit": 7.0, "magnetisation_T": 0.34, "site_moments_μB": {"Gd": 6.96}, "list_of_orders": [{"order": "spins opposed in none of the Gd–Gd pairs at 6.61 Å and half at 6.64 Å", "energy_meV_per_magnetic_atom": -0.1}, {"order": "spins opposed in all of the Gd–Gd pairs at 6.61 Å and all at 6.64 Å", "energy_meV_per_magnetic_atom": -0.1}, {"order": "spins opposed in all of the Gd–Gd pairs at 6.61 Å and half at 6.64 Å", "energy_meV_per_magnetic_atom": -0.1}, {"order": "spins opposed in none of the Gd–Gd pairs at 6.61 Å and all at 6.64 Å", "energy_meV_per_magnetic_atom": -0.1}, {"order": "parallel spins", "energy_meV_per_magnetic_atom": 0}]}, "structure": {"cell": {"a": 6.66, "b": 11.496, "c": 6.605, "beta": 109.35}, "sites": [["Gd", "2a", 0, 0, 0], ["Rh", "2a", 0, 0.6677, 0], ["Br", "4c", 0.2246, 0.6727, 0.7618], ["Br", "4c", 0.2355, 0.8157, 0.2471], ["Br", "4c", 0.223, 0.5144, 0.2435]], "relaxed_in": "r²SCAN+rVV10", "starting_structure": "a calculated one from the Open Quantum Materials Database"}, "ground_state": {"method": "r²SCAN+rVV10", "program": "dft", "energy_above_hull_meV_per_atom": 48}, "notes_on_the_results": {"notes": ["By their coarse meshes of k-points, the list's energies can be several meV off.", "The lowest orders that were compared lie within 1 meV per magnetic atom of each other, so in this method the crystal would order only below about 10 K, if at all, unless other pairs of spins couple more strongly.", "The magnetic order is undecided, since the lowest states are too close to rank with confidence. One of them has opposed spins and no net moment, and the values are for another.", "No state is clearly lower than this one, of those found from six collinear starts. The list's distances and energies, per Gd, are from rougher runs with fewer k-points, on the structure relaxed from parallel spins. With the full k-points, and relaxed only where that promised a gain, the best other state lies 0.1 meV per Gd lower. That is so slight that parallel spins are shown by convention. The list leaves out further states, from 0.0 up."]}}